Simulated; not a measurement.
{"formula": "C7H9BrCuN", "space_group": "C2/c", "property": "refractive index and optical absorption", "method": {"name": "r²SCAN+rVV10 by independent particles, moved to HSE06's gap, without excitons, local fields, phonons or spin–orbit coupling", "program": "dft", "known_error": "In our tests on 54 crystals with direct gaps over 1.2 eV, it missed the refractive index measured below the gap by 3% on average, while Abbe numbers were about a quarter too high, and absorption near the edge was often only half the measured."}, "notes": ["Local fields would lower the index and the absorption most for light polarised perpendicular to its chains.", "The onsets share the error of HSE06's gap. In our tests on 80 compounds of Cu or Ag, HSE06 missed the measured gap by 0.35 eV on average, and was usually too narrow.", "The remaining notes are on the crystal's structure and ground state.", "r²SCAN binds monovalent Cu in halides too weakly against divalent Cu and the metal, by 0.3 to 0.5 eV for each Cu atom in our tests against measurement. So it makes the real CuCl, CuBr and CuI unstable, and halides with less Cu too stable.", "r²SCAN+rVV10 puts Cu's and Ag's filled d levels too high, so such a compound's gap is typically 0.6 to 1.1 eV too narrow, and can close."], "caution": "Some of these results are doubtful; see the notes after them.", "structure": {"cell": {"a": 13.174, "b": 14.903, "c": 7.913, "beta": 100.19}, "sites": [["N", "8f", 0.0973, 0.1874, 0.0525], ["H", "8f", 0.1116, 0.407, 0.3422], ["H", "8f", 0.0768, 0.3143, 0.5635], ["H", "8f", 0.0951, 0.2472, 0.287], ["H", "8f", 0.105, 0.1388, 0.8108], ["H", "8f", 0.0857, 0.4788, 0.1612], ["H", "8f", 0.2098, 0.3364, 0.6281], ["H", "8f", 0.163, 0.4201, 0.8887], ["H", "8f", 0.2138, 0.4495, 0.2478], ["H", "8f", 0.165, 0.2242, 0.5891], ["Cu", "8f", 0.0532, 0.0698, 0.1275], ["C", "8f", 0.1058, 0.2595, 0.1562], ["C", "8f", 0.1116, 0.1986, 0.8904], ["C", "8f", 0.1272, 0.345, 0.1024], ["C", "8f", 0.1348, 0.2811, 0.8244], ["C", "8f", 0.1347, 0.424, 0.2205], ["C", "8f", 0.1428, 0.3548, 0.9337], ["C", "8f", 0.1482, 0.2892, 0.6414], ["Br", "8f", 0.1326, 0.0396, 0.4344]], "relaxed_in": "r²SCAN+rVV10", "starting_structure": "a measured one from the Crystallography Open Database"}, "values": {"refractive_index_at_long_wavelengths": 1.82, "electronic_permittivity": 3.29, "refractive_index_at_589_nm": 1.87, "refractive_index_at_589_nm_by_polarisation": {"nearly perpendicular to the bc plane": 1.7, "along b": 1.94, "at 8° from c": 1.96}, "birefringence_at_long_wavelengths": 0.228, "birefringence_at_589_nm": 0.258, "abbe_number": null, "onset_of_direct_absorption_at_1_per_μm_eV": 3.05, "onset_above_band_gap_eV": 0.33, "onset_of_direct_absorption_at_10_per_μm_eV": 3.85, "direct_absorption_at_589_nm_per_μm": 0, "efficiency_of_an_ideal_solar_cell_0.5_μm_thick_by_direct_absorption_percent": 4.2}, "ground_state": {"method": "r²SCAN+rVV10", "program": "dft", "energy_above_hull_meV_per_atom": 156, "magnetic_order": "none"}, "notes_on_the_results": {"notes": ["Every transition is moved up by 1.26 eV, which makes the least direct gap 2.72 eV, as in HSE06. That is also its band gap.", "The transition across r²SCAN+rVV10's least direct gap, at Γ, is weak: its Kane energy 2|p|²/m is 0.03 eV, as a mean over polarisations. The first transition at that point whose mean Kane energy is 1 eV or more lies 2.62 eV higher.", "Direct absorption that is under 1 per μm, but can still matter in a thick piece, begins at the least direct gap of 2.72 eV.", "Some polarisation reaches 1 per μm at 2.80 eV, but from 2.81 to 3.00 eV none does, and only at 3.32 eV do they all. The first polarisation lies at 11° from c and the last at 46° from a, 66° apart. In between, the strongest absorption falls back to 0.41 per μm, at 2.95 eV.", "Up to 10 eV, the mean ε₂, smoothed by 0.1 eV, has 5 peaks, of which the lowest in energy and the most prominent are 1.1 at 4.0 eV, 4.4 at 6.6 eV, 3.0 at 7.3 eV and 2.4 at 9.6 eV.", "The mean index rises by 0.0513 from 656 to 486 nm, for an Abbe number of 17.0, which doesn't count, since the crystal absorbs at or near those wavelengths.", "Sunlight (AM1.5G) offers 3.8 mA/cm² above the band gap of 2.72 eV, of which a film 500 nm thick on a mirror, with no reflection at its front, absorbs 1.9. With only the radiative loss of a perfect absorber with that gap, a film's efficiency would be 4.2%.", "A weaker band lies below the main absorption, and the onset at 1 per μm may be either's.", "The remaining notes are on the crystal's structure and ground state.", "Its volume ends 9% smaller than in the measured structure from which it began. The calculation leaves out thermal and zero-point expansion."]}, "run_times": {"this_property": ["HSE06 single point with band energies (76 atoms, 12 k-points, bands at 3 k-points): 42 s on 32 vCPUs (AMD EPYC).", "r²SCAN+rVV10 single point with independent-particle optics (76 atoms, 24 k-points, 12-point k-mesh for the optics, 320 bands, k·p interpolation between the k-points): 71 s on 16 vCPUs (AMD EPYC).", "r²SCAN+rVV10 single point with independent-particle optics (76 atoms, 24 k-points, 1 k-point for the optics, 91 empty bands): 43 s on 16 vCPUs (AMD EPYC).", "Together these used 53 vCPU-minutes."]}}